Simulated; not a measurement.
{"formula": "Ba3Ag4In4", "space_group": "Immm", "property": "plasma frequency and Fermi velocity", "method": {"name": "r²SCAN", "program": "The DFT code and BoltzTraP2 26.3.1", "known_error": "In our tests on 28 metals, its plasma frequencies missed the measured ones by 13% in the median and were mostly too high, most of all in the magnets Fe and FeSn, at 1.7 and 2.6 times the measured."}, "notes": ["BoltzTraP2 interpolated the bands from 2154 irreducible k-points. The sums over the Fermi surface are at 300 K, without spin–orbit coupling. The plasma frequency is Drude's, unscreened. All electrons are taken to have one mean free path λ, which isn't calculated. Correlations that make electrons heavier are left out."], "structure": {"cell": {"a": 4.657, "b": 4.826, "c": 29.339}, "sites": [["Ba", "2a", 0, 0, 0], ["Ba", "4j", 0.5, 0, 0.3507], ["Ag", "4i", 0, 0, 0.4517], ["Ag", "4j", 0.5, 0, 0.1941], ["In", "4i", 0, 0, 0.2508], ["In", "4j", 0.5, 0, 0.0978]], "relaxed_in": "r²SCAN", "starting_structure": "a calculated one from the Alexandria database"}, "values": {"plasma_frequency_eV": 3.86, "rms_fermi_velocity_1e5_m_per_s": 4.9, "resistivity_times_mean_free_path_1e-16_ohm_m2": 17.7, "lowest_plasma_frequency_eV": 3.04, "highest_plasma_frequency_eV": 4.33, "resistivity_times_mean_free_path_along_best_axis_1e-16_ohm_m2": 14.0, "resistivity_times_mean_free_path_along_worst_axis_1e-16_ohm_m2": 31.6}, "ground_state": {"method": "r²SCAN", "program": "dft", "energy_above_hull_meV_per_atom": 67, "magnetic_order": "none"}, "notes_on_the_results": {"notes": ["The plasma frequency is 4.33 eV along a, 4.09 along b and 3.04 along c, with a root mean square of 3.86. On their own k-mesh, these sums have 0.71 states per eV and atom at the Fermi level.", "The resistivity times λ is 14.0 × 10⁻¹⁶ Ω m² along a, 15.2 along b and 31.6 along c, with a harmonic mean of 17.7."]}, "run_times": {"this_property": ["r²SCAN single point with band energies, 10 runs (11 atoms, 144 k-points): from 12 s (bands at 57 k-points) to 86 s (bands at 1,077 k-points) on 16 vCPUs (AMD EPYC), summing to 7.8 min.", "BoltzTraP2, band interpolation and Boltzmann transport, 5 runs (11 atoms, 9 bands): from 3 s (57 irreducible k-points) to 32 s (2,154 irreducible k-points) on 4 vCPUs (AMD EPYC), summing to 51 s.", "Together these used 2.1 vCPU-hours."]}}